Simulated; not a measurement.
{"reaction": "InMe2(OMe) → InHMe2 + HCHO", "what": "β-Hydride elimination from OMe in methoxodimethylindium, in the gas", "ligands": {"Me": "methyl", "OMe": "methoxo"}, "about": "Each species is calculated as one uncharged molecule in vacuum, in its lowest form found, whatever its form in a real solid, liquid or vapour. Molecules are chosen to fill series, and some have never been made.", "series": ["β-Hydride elimination from OMe in MMe2(OMe), in the gas", "β-Hydride elimination from X in InMe2X, in the gas", "β-Hydride elimination from OMe in In(OMe)Z2, in the gas"], "method": {"program": "The DFT code, in Gaussian basis sets, with all electrons and scalar relativity (X2C).", "structures": "Shapes, conformers and spins were searched with the learned potential OrbMol-v2. The lowest few of each spin were then relaxed in PBE0-D3(BJ), which also gave the harmonic vibrations. That used x2c-TZVPPall on C and H, and the energies' basis on other atoms.", "energies": "Single points on those structures, each with a search for lower electronic states, in x2c-TZVPPall (quadruple zeta from K on) with added diffuse functions, and with no counterpoise correction. Open shells are unrestricted, and so is a singlet where that lowers it. Each species has the spin that is lowest in ωB97M-V, which is the main method. ωB97M(2) is a double hybrid.", "CCSD(T)": "On restricted Hartree–Fock orbitals, in x2c-TZVPPall, plus MP2's change on going to x2c-QZVPPall with added diffuse functions. Hf to Hg instead have cc-pwCVTZ-PP and cc-pwCVQZ-PP, with core potentials. The valence is correlated, with any shells just under it, and the rest is frozen. It isn't extrapolated to a complete basis.", "thermal_terms": "An ideal gas at 1 bar, of rigid rotors with PBE0-D3(BJ)'s unscaled harmonic vibrations. The entropy of modes under about 100 cm⁻¹ is damped by Grimme's formula. Only one conformer counts, so entropies and free energies of floppy molecules are rough. All the methods share these terms, and the spin–orbit shift.", "charges_and_bond_orders": "Intrinsic charges and spin populations come from the DFT code's own form of intrinsic atomic orbitals, and bond orders are Wiberg–Mayer indices in similar orbitals.", "spin_orbit_coupling": "Its shift is that of self-consistent two-component PBE0, in a triple-zeta basis with spin–orbit core potentials on heavy atoms. A light degenerate radical has its first-order lowering instead, and a free F, Cl or Br atom has its hydride's shift plus that lowering (an atom's from the DFT code's built-in PBE atom)."}, "check_against_measurements": "This kind of step is unchecked, as the check had no such case. On 16 measured enthalpies of reductive elimination (of H2, CH4, SiH4 or a halogen, mostly from groups 13 and 14), ωB97M-V is off by a mean of 11 kJ/mol (3.7%), and passes the marks that were set beforehand.", "check_of_the_search": "Of 139 random reactions that were searched again, with 2.5 times the effort and other random starts, 0 of 263 species and 2 of 32 saddles came out over 4 kJ/mol lower. The largest fall in a barrier was 41 kJ/mol (13%). The reaction enthalpies moved by a mean of 0.1 kJ/mol (0.04%). That leaves out 1 whose repeat hadn't ended.", "products_less_reactants": {"enthalpy_at_298_K_kJ_per_mol": {"ωB97M-V": 125.1, "PBE0-D3(BJ)": 134.8, "r²SCAN-D4": 138.2, "ωB97M(2)": 128.5, "CCSD(T)": 127.6}, "agreement": "The 5 values agree on its sign. They span 13 kJ/mol, or 10% of ωB97M-V's.", "its_parts_kJ_per_mol": {"ωB97M-V electronic energy": 147.3, "spin–orbit shift": -0.3, "PBE0-D3(BJ) zero-point energy": -24.0, "heating to 298 K": 2.1}, "PBE0-D3(BJ)_entropy_at_298_K_J_per_mol_K": 148, "ωB97M-V_Gibbs_energy_at_1_bar_kJ_per_mol": {"298 K": 81, "500 K": 49, "700 K": 17}, "D3(BJ)_dispersion's_part_of_PBE0's_value_kJ_per_mol": 6.0}, "barrier": {"path": "One step, in the reactant's spin, in which a hydrogen moves from the ligand's β carbon to the centre, through a four-membered ring. No other mechanism was searched, and one may be faster.", "search": "It's the lowest found in 16 tries with the learned potential OrbMol-v2, refined in PBE0-D3(BJ). It was followed downhill to both sides in PBE0-D3(BJ) too.", "check_against_measurements": "This reaction counts as unchecked, as the check had too few cases like it. A check on 9 measured activation energies (of β-hydride elimination from alkyls of B, Al and Ga, and of the decay of SiH4, Si2H6 and GeH4) missed its marks, as only 5 gave a saddle in PBE0. With ωB97M-V added for such saddles, 9 of the same cases give one, and ωB97M-V is off by a mean of 10 kJ/mol (6.3%), and most on Si2H6, whose saddle lies under its products. Its changes between like molecules are 83% off, and too few are clear for a verdict.", "notes": ["In enthalpy the saddle lies below the separate products, so parting those takes more than this barrier."], "from_the_separate_reactants_to_the_saddle_without_tunnelling": {"enthalpy_at_298_K_kJ_per_mol": {"ωB97M-V": 122.7, "PBE0-D3(BJ)": 122.3, "r²SCAN-D4": 114.2, "ωB97M(2)": 126.3, "CCSD(T)": 126.7}, "agreement": "The 5 values agree on its sign. They span 12 kJ/mol, or 10% of ωB97M-V's.", "its_parts_kJ_per_mol": {"ωB97M-V electronic energy": 140.4, "spin–orbit shift": 0.0, "PBE0-D3(BJ) zero-point energy": -16.4, "heating to 298 K": -1.2}, "PBE0-D3(BJ)_entropy_at_298_K_J_per_mol_K": -11, "ωB97M-V_Gibbs_energy_at_1_bar_kJ_per_mol": {"298 K": 126, "500 K": 128, "700 K": 129}, "D3(BJ)_dispersion's_part_of_PBE0's_value_kJ_per_mol": -1.4}, "saddle_in_PBE0-D3(BJ)": {"imaginary_wavenumber_cm⁻¹": 288, "breaking": [{"bond": "C–H", "length_Å": 1.914, "order": 0.2}, {"bond": "In–O", "length_Å": 2.403, "order": 0.24}], "forming": [{"bond": "In–H", "length_Å": 1.837, "order": 0.62}], "moving_hydrogen's_intrinsic_charge_e": -0.2, "centre's_intrinsic_charge_e": 0.91, "atoms_Å": "In 0.000 0.000 0.000; C -0.022 -2.137 -0.148; H 0.984 -2.509 0.047; H -0.709 -2.569 0.579; H -0.324 -2.444 -1.149; C -1.287 1.551 0.726; H -0.673 2.328 1.180; H -1.857 1.985 -0.095; H -1.979 1.162 1.472; C 2.502 0.732 0.516; O 1.867 0.291 1.484; H 1.357 0.705 -1.018; H 3.185 0.091 -0.060; H 2.605 1.813 0.343"}}, "rates": {"method": "Transition-state theory for this one path, with no tunnelling or recrossing. It's capped where the step or its reverse would outrun the collisions of hard spheres 5 Å across. It's the forward rate alone, in the high-pressure limit, so a small molecule at a reactor's pressure can be far slower, and a surface far faster. The rates aren't checked against measurements, and an error of 10 kJ/mol changes one 8-fold at 300 °C. The methods share their entropies, whose error can be tenfold too, and isn't in the spread.", "200 °C": {"log10_of_the_rate_per_s": {"ωB97M-V": -1.1, "PBE0-D3(BJ)": -1.0, "r²SCAN-D4": -0.1, "ωB97M(2)": -1.5, "CCSD(T)": -1.5}, "spread_across_methods_in_powers_of_ten": 1.4, "in_ωB97M-V": {"set_by": "the saddle", "ΔH_kJ_per_mol": 123, "log10_of_the_prefactor_of_exp(−ΔH/RT)_per_s": 12.5}}, "300 °C": {"log10_of_the_rate_per_s": {"ωB97M-V": 1.4, "PBE0-D3(BJ)": 1.5, "r²SCAN-D4": 2.2, "ωB97M(2)": 1.1, "CCSD(T)": 1.1}, "spread_across_methods_in_powers_of_ten": 1.1, "in_ωB97M-V": {"set_by": "the saddle", "ΔH_kJ_per_mol": 123, "log10_of_the_prefactor_of_exp(−ΔH/RT)_per_s": 12.6}}, "400 °C": {"log10_of_the_rate_per_s": {"ωB97M-V": 3.2, "PBE0-D3(BJ)": 3.2, "r²SCAN-D4": 3.8, "ωB97M(2)": 2.9, "CCSD(T)": 2.9}, "spread_across_methods_in_powers_of_ten": 1.0, "in_ωB97M-V": {"set_by": "the saddle", "ΔH_kJ_per_mol": 123, "log10_of_the_prefactor_of_exp(−ΔH/RT)_per_s": 12.7}}}, "species": [{"species": "InMe2(OMe)", "name": "methoxodimethylindium", "formula": "C3H9InO", "spin": "singlet", "starts_relaxed": {"by the learned potential": 24, "by DFT, until clearly higher": 1}, "in_PBE0-D3(BJ)": {"bonds_to_the_centre": [{"ligand": "Me", "count": 2, "distances_Å": {"In–C": 2.136}, "bond_order": 0.87, "relaxed_force_constant_N_per_m": 201, "ligand's_intrinsic_charge_e": -0.29}, {"ligand": "OMe", "count": 1, "distances_Å": {"In–O": 2.006}, "bond_order": 0.75, "relaxed_force_constant_N_per_m": 267, "ligand's_intrinsic_charge_e": -0.52}], "angles_degrees": {"C–In–C": [140], "C–In–O": [109, 112]}, "centre's_charge_e": {"intrinsic": 1.11, "Bader": 1.39}, "dipole_moment_D": 2.38, "highest_filled_level_eV": -6.92, "orbital_gap_eV": 6.1, "zero_point_energy_kJ_per_mol": 293.6, "entropy_at_298_K_J_per_mol_K": 408, "strongest_harmonic_infrared_bands_[cm⁻¹,km/mol]": [[512, 85], [744, 66], [1130, 200], [2958, 114], [3011, 85]], "atoms_Å": "In 0.000 0.000 0.000; C -0.280 -2.116 -0.066; H 0.348 -2.576 0.697; H -1.317 -2.401 0.099; H 0.045 -2.483 -1.040; C -1.143 1.795 0.261; H -0.806 2.314 1.160; H -0.986 2.456 -0.592; H -2.206 1.579 0.354; C 2.493 1.678 -0.281; O 1.949 0.394 -0.265; H 1.752 2.476 -0.115; H 2.977 1.884 -1.245; H 3.259 1.784 0.498"}}, {"species": "InHMe2", "name": "hydridodimethylindium", "formula": "C2H7In", "spin": "singlet", "starts_relaxed": {"by the learned potential": 16, "by DFT, until clearly higher": 1}, "in_PBE0-D3(BJ)": {"bonds_to_the_centre": [{"ligand": "H", "count": 1, "distances_Å": {"In–H": 1.738}, "bond_order": 0.9, "relaxed_force_constant_N_per_m": 178, "ligand's_intrinsic_charge_e": -0.2}, {"ligand": "Me", "count": 2, "distances_Å": {"In–C": 2.158}, "bond_order": 0.87, "relaxed_force_constant_N_per_m": 190, "ligand's_intrinsic_charge_e": -0.33}], "angles_degrees": {"C–In–C": [120], "C–In–H": [119, 121]}, "centre's_charge_e": {"intrinsic": 0.86, "Bader": 1.19}, "dipole_moment_D": 0.58, "highest_filled_level_eV": -7.2, "orbital_gap_eV": 5.99, "zero_point_energy_kJ_per_mol": 199.5, "entropy_at_298_K_J_per_mol_K": 337, "strongest_harmonic_infrared_bands_[cm⁻¹,km/mol]": [[330, 43], [450, 137], [707, 136], [740, 63], [1764, 290]], "atoms_Å": "In 0.000 0.000 0.000; H -0.787 -0.810 -1.321; C -1.087 1.377 1.258; H -1.017 1.059 2.300; H -0.637 2.370 1.189; H -2.137 1.447 0.980; C 2.093 -0.374 0.373; H 2.431 0.105 1.291; H 2.689 0.008 -0.460; H 2.279 -1.447 0.442"}}, {"species": "HCHO", "name": "formaldehyde", "formula": "CH2O", "smiles": "C=O", "spin": "singlet"}], "run_times": ["search over shapes, conformers and spins, with the learned potential OrbMol-v2, 3 runs (4 to 14 atoms): 12 to 70 s each on 4 vCPUs (AMD EPYC, Intel Xeon).", "PBE0-D3(BJ) relaxations and vibrations, in the DFT code, 3 runs (4 to 14 atoms): 8 to 162 s each on 4 vCPUs (AMD EPYC).", "single points in four functionals, with PBE0's charges and bond orders, in the DFT code, 4 runs (4 to 14 atoms): 11 to 108 s each on 4 vCPUs (AMD EPYC).", "PBE0 single points without and with spin–orbit coupling, in the DFT code, 4 runs (4 to 14 atoms): 3 to 12 s each on 4 vCPUs (AMD EPYC).", "CCSD(T) in a triple-zeta basis, and MP2 in a quadruple-zeta one, in the DFT code, 2 runs (14 atoms): 70 to 78 s each on 16 vCPUs (AMD EPYC).", "CCSD(T) in a triple-zeta basis, and MP2 in a quadruple-zeta one, in the DFT code (10 atoms): 32 s on 8 vCPUs (AMD EPYC).", "CCSD(T) in a triple-zeta basis, and MP2 in a quadruple-zeta one, in the DFT code (4 atoms): 4 s on 4 vCPUs (AMD EPYC).", "search for the saddle point, with the learned potential OrbMol-v2 (14 atoms): 126 s on 4 vCPUs (AMD EPYC).", "PBE0-D3(BJ) saddle search and vibrations, in the DFT code (14 atoms): 427 s on 4 vCPUs (AMD EPYC)."]}